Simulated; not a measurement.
{"formula": "TiO2", "space_group": "Pnma", "property": "lattice thermal conductivity", "of": {"temperature_K": 600}, "method": {"name": "the phonons' Boltzmann equation with three-phonon, four-phonon and isotope scattering, and wave-like tunnelling between branches, on forces from r²SCAN", "program": "The DFT code, phono3py 4.13 and FourPhonon 1.3, with our own scripts for the force constants", "known_error": "In our tests near 300 K, some in PBEsol, crystals that were too anharmonic for this method or had imaginary modes came out at 0.3 to 4 times the measured value."}, "notes": ["An element's sites are numbered in the order in which the structure lists them.", "Wavevectors q are in the reciprocal axes of the conventional cell.", "The remaining notes are on the crystal's structure and ground state.", "A real form can lie above another if it is made at high pressure or temperature. DFT can also misrank two forms, as r²SCAN puts rutile above anatase, and hcp Co above bcc.", "The gap in r²SCAN is typically 20 to 30% too narrow, by our tests."], "caution": "Some of these results are doubtful; see the notes after them.", "structure": {"cell": {"a": 9.402, "b": 2.959, "c": 4.887}, "sites": [["Ti", "4c", 0.1365, 0.25, 0.0867], ["O", "4c", 0.2648, 0.25, 0.3785], ["O", "4c", 0.4736, 0.25, 0.7075]], "relaxed_in": "r²SCAN", "starting_structure": "a measured one from the Crystallography Open Database"}, "values": {"conductivity_W_per_m_K": null}, "ground_state": {"method": "r²SCAN", "program": "dft", "energy_above_hull_meV_per_atom": 57, "magnetic_order": "none"}, "notes_on_the_results": {"notes": ["The conductivity isn't settled, since at 600 K the calculated widths of its phonons are on average 10.4% of their frequencies, and we trust this perturbation theory only up to 8%. The fitted force constants give no imaginary phonon.", "The solution itself came to 3.57 W/(m K), as a mean over directions. That and the figures below may be far off, and count as no values. In our tests, crystals that were too anharmonic mostly came out at 0.4 to 0.9 times their measured conductivities, but CuI at 4 times. The force constants were fitted to the forces in 118 randomly displaced supercells, with Born charges found by perturbation theory with r²SCAN.", "By direction, the solution came to 2.49 W/(m K) along a, 5.52 along b and 2.71 along c.", "The heat capacity is 3.35 MJ/(m³ K). In displacements as large as classical thermal motion's, the cubic forces are 20% of the harmonic ones. The strongest bonds set that figure, which says little of a loosely held atom. Over all the modes, most of which carry little heat, the phonons' widths are on average 10.4% of their frequencies. Four-phonon collisions make 20% of the scattering of those that carry the heat.", "Half of the heat is carried by phonons below 80 cm⁻¹, and nine tenths below 310, in a spectrum that reaches 862. Half is carried by free paths of over 7.8 nm, in modes that hold 1.0% of the heat capacity. Half is carried by phonons that are faster than 3.6 km/s, and half by those that live longer than 2.0 ps. These medians follow whichever modes still carry the heat, so more scattering can raise them. Those figures are of the mean over directions. In the worst one, half of the heat is carried by modes that hold 0.47% of the heat capacity, and the carriers' velocities have a median component that way of 2.2 km/s, and their lifetimes a median of 1.6 ps. In the best, those are 0.99%, 3.4 km/s and 1.0 ps.", "By frequency, in steps of 50 cm⁻¹ from zero, the shares of the heat are 31, 28, 11, 8, 6, 5, 3, 2 and 1%, with 4% above 450. By branch, counted from the lowest at each wavevector, the first 6 carry 30, 16, 13, 6, 8 and 3%, and the other 30 together 24%.", "These are the 8 modes with the largest shares of the heat on this mesh of 765 wavevectors, each with its number of equivalent wavevectors, its frequency, speed and lifetime, and their joint share: branch 3 at q = (0, 0, 1/9), ×2, 40 cm⁻¹, 5.2 km/s, 24 ps, 4.1%; branch 1 at q = (0, 1/17, 0), ×2, 24 cm⁻¹, 3.9 km/s, 38 ps, 3.0%; branch 1 at q = (0, 1/17, 1/9), ×4, 41 cm⁻¹, 4.1 km/s, 17 ps, 2.8%; branch 1 at q = (1/5, 1/17, 1/9), ×8, 40 cm⁻¹, 3.5 km/s, 12 ps, 2.5%; branch 1 at q = (0, 0, 1/9), ×2, 25 cm⁻¹, 3.3 km/s, 34 ps, 2.4%; branch 1 at q = (1/5, 0, 1/9), ×4, 30 cm⁻¹, 2.9 km/s, 26 ps, 2.3%; branch 1 at q = (1/5, 1/17, 0), ×4, 32 cm⁻¹, 3.5 km/s, 18 ps, 2.0%; branch 2 at q = (1/5, 1/17, 1/9), ×8, 56 cm⁻¹, 4.1 km/s, 6.3 ps, 1.9%. The modes nearest Γ also stand for the longer waves that the mesh misses, so their shares, and those of the lowest frequencies, depend on the mesh. The four-phonon rates are sampled at random, so the lifetime and share of a mode that is scattered mostly that way can be far off.", "It would be 19% higher without four-phonon scattering, the same with one isotope of each element, and 1% lower by relaxation times, which treat every collision as resisting the flow. Tunnelling between modes gives 27% of it, or 0.97 W/(m K), which is left out of the shares of the heat above. Our own correction for the longest sound waves, which phono3py's mesh samples poorly, gives 10% of the conductivity. In grains of 100 nm, whose walls scatter every phonon, it is 3.07 W/(m K), or 86% as much. Of the heat in those grains, tunnelling aside, half is carried below 100 cm⁻¹ and nine tenths below 340, and the lowest three branches carry 51%. With the bulk crystal's tunnelling, the conductivity within such a grain is 2.22 W/(m K) along a, 4.91 along b and 2.10 along c. Tunnelling isn't calculated again for the mean values without four-phonon scattering, with one isotope of each element and in grains, but is held at 0.97 W/(m K).", "By the fitted force constants, the lowest optical mode at Γ is 59 cm⁻¹, moving the atoms mostly along c, with 66% of its kinetic energy on Ti and 34% on O (30% on O1); and the lowest mode of the waves that double the cell, at q = (1/2, 0, 0), is 42 cm⁻¹, moving the atoms mostly along c, with 59% of its kinetic energy on Ti and 41% on O (28% on O1 and 13% on O2).", "At 600 K its phonons are strongly damped. Heat then also shifts their frequencies, which is left out, and can change the value by a third or more.", "A separate calculation of its harmonic spectrum, by frozen waves, found no imaginary mode at its own wavevectors.", "The remaining notes are on the crystal's structure and ground state.", "The crystal lies 57 meV per atom above another structure of this formula, a measured one (COD 7206075) in space group I4_1/amd."]}, "run_times": {"this_property": ["Drawing of randomly displaced supercells: 2 s on 4 vCPUs (AMD EPYC).", "r²SCAN single point, 52 runs: from 7 s (48 atoms, 12 k-points) to 17 s (60 atoms, 10 k-points) on 16 vCPUs (AMD EPYC), summing to 10 min.", "r²SCAN single point, 70 runs: from 13 s (36 atoms, 12 k-points) to 31 s (48 atoms, 10 k-points) on 4 vCPUs (AMD EPYC), summing to 26 min.", "r²SCAN DFPT permittivity and Born charges with their ground state (12 atoms, 64 k-points, further k-points of its own for the field's response): 11 s on 16 vCPUs (AMD EPYC).", "phono3py and FourPhonon, phonon Boltzmann transport with three-phonon scattering and randomly sampled four-phonon processes, after a fit of force constants to given forces (12 atoms, 765 three-phonon q-points): 4.4 min on 16 vCPUs (AMD EPYC).", "Together these used 5.6 vCPU-hours."]}}